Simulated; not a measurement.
{"material": "amorphous In₀.₇Lu₀.₃O₀.₉₁N₀.₃₉ on GaN", "family": "amorphous insulators on GaN and silicon carbide", "design": {"channel": "GaN", "host": "In", "guest": "Lu", "share": 0.3, "nitrogen": 0.3}, "what": "one periodic stack of amorphous In₀.₇Lu₀.₃O₀.₉₁N₀.₃₉ and GaN(0001), with two interfaces", "formula": "Ga120In37Lu16H18N143O54", "method": "Quenched from the melt with the learned potential PET-MAD, and partly relaxed in r²SCAN with the channel's inner planes held. The barriers use this stack's line-up, HSE06 edges for the channel, and dielectric-dependent PBE0 edges for the vibrating glass. The channel is two mirrored halves, whose backs are capped with hydrogen and face each other across a gap.", "check_against_measurements": {"summary": "Barriers for holes were compared with 18 photoemission values from three groups, mostly of simple oxides on GaN. A change of insulator within one group's values was 0.63 eV off, against 1.03 eV for predicting no change, but among the metal oxides alone it was hardly better than predicting no change. Barriers for electrons failed the same check (1.6 eV off, no better than no change), and oxynitrides, the interface's own dipole and the other properties are unchecked.", "properties": {"barrier for holes": {"bar": "missed, with an error in a change of 0.63 eV, where 0.5 was allowed and predicting no change gives 1.03", "least_change_taken_as_resolved": "0.65 eV"}}, "failed": {"barrier for electrons": "an error in a change of 1.63 eV, against a bar of 0.50 and 1.60 for predicting no change"}}, "known_limit": "Against 12 measured cases on GaN and SiC, ten of this method's conduction edges were within about 0.8 eV, as often high as low. MgO's was about 3 eV too low, and that of an oxide of Al and Ti 1.5 eV too high. So a change in the barrier for electrons between insulators was no better than predicting none.", "caveats": ["By our own rule, a cell is partly crystallised if its cations' strongest Bragg peak is over half a perfect crystal's. Glassy ones have 0.15 to 0.4 of it, and some lie between.", "The hybrid's gaps of these glasses can miss those of real films by about 2 eV either way. Silica's is 9.9 eV against a measured 8.9 (Afanas'ev and Stesmans, 2000), and MgO's barriers on GaN are 2.3 eV for holes and 0.1 for electrons, against a measured 1.2 and 2.8 (Supardan and colleagues, 2019)."], "quench_ps": 13.8, "partly_crystallised": false, "strongest_bragg_peak_of_the_cations": 0.277, "barriers_ev": {"electrons": -1.234, "holes": 0.081}, "r2scan_gap_at_one_k_point_ev": 0.287, "largest_force_left_ev_angstrom": 0.061, "structure_from_learned_potential": {"lattice_angstrom": [[9.567, 5.524, 0.0], [-9.567, 5.524, 0.0], [0.0, 0.0, 48.219]], "sites_fractional": [["Ga", 0.9996, 0.5037, 0.5826], ["Ga", 0.1677, 0.8346, 0.5821], ["Ga", 0.9992, 0.0032, 0.5822], ["Ga", 0.1645, 0.3352, 0.5817], ["Ga", 0.3326, 0.6692, 0.582], ["Ga", 0.3323, 0.1701, 0.5822], ["Ga", 0.503, 0.5026, 0.5773], ["Ga", 0.6651, 0.8343, 0.5824], ["Ga", 0.4977, 0.0012, 0.583], ["Ga", 0.6657, 0.3406, 0.5843], ["Ga", 0.8358, 0.6708, 0.5795], ["Ga", 0.8288, 0.1655, 0.5812], ["N", 0.1665, 0.6682, 0.5689], ["N", 0.3329, 0.0017, 0.5693], ["N", 0.1651, 0.1686, 0.5685], ["N", 0.3321, 0.503, 0.5682], ["N", 0.4984, 0.8359, 0.5692], ["N", 0.4996, 0.332, 0.5679], ["N", 0.6698, 0.673, 0.5671], ["N", 0.832, 0.0007, 0.5687], ["N", 0.6629, 0.1698, 0.5699], ["N", 0.8331, 0.5006, 0.5686], ["N", 0.0045, 0.8393, 0.5686], ["N", 0.9963, 0.3344, 0.569], ["Ga", 0.1665, 0.6667, 0.5282], ["Ga", 0.3335, 0.0002, 0.5285], ["Ga", 0.1666, 0.1668, 0.5282], ["Ga", 0.3323, 0.5003, 0.5277], ["Ga", 0.4999, 0.8338, 0.5284], ["Ga", 0.5003, 0.3319, 0.5277], ["Ga", 0.6677, 0.6685, 0.5272], ["Ga", 0.8333, 0.9999, 0.5282], ["Ga", 0.6658, 0.1673, 0.5288], ["Ga", 0.833, 0.499, 0.5282], ["Ga", 0.0013, 0.8348, 0.528], ["Ga", 0.9995, 0.3336, 0.5283], ["N", 0.0, 0.5, 0.5147], ["N", 0.1667, 0.8333, 0.5147], ["N", 0.0, 0.0, 0.5147], ["N", 0.1667, 0.3333, 0.5147], ["N", 0.3333, 0.6667, 0.5147], ["N", 0.3333, 0.1667, 0.5147], ["N", 0.5, 0.5, 0.5147], ["N", 0.6667, 0.8333, 0.5147], ["N", 0.5, 0.0, 0.5147], ["N", 0.6667, 0.3333, 0.5147], ["N", 0.8333, 0.6667, 0.5147], ["N", 0.8333, 0.1667, 0.5147], ["Ga", 0.0, 0.5, 0.4742], ["Ga", 0.1667, 0.8333, 0.4742], ["Ga", 0.0, 0.0, 0.4742], ["Ga", 0.1667, 0.3333, 0.4742], ["Ga", 0.3333, 0.6667, 0.4742], ["Ga", 0.3333, 0.1667, 0.4742], ["Ga", 0.5, 0.5, 0.4742], ["Ga", 0.6667, 0.8333, 0.4742], ["Ga", 0.5, 0.0, 0.4742], ["Ga", 0.6667, 0.3333, 0.4742], ["Ga", 0.8333, 0.6667, 0.4742], ["Ga", 0.8333, 0.1667, 0.4742], ["N", 0.1667, 0.6667, 0.4609], ["N", 0.3333, 1.0, 0.4609], ["N", 0.1667, 0.1667, 0.4609], ["N", 0.3333, 0.5, 0.4609], ["N", 0.5, 0.8333, 0.4609], ["N", 0.5, 0.3333, 0.4609], ["N", 0.6667, 0.6667, 0.4609], ["N", 0.8333, 1.0, 0.4609], ["N", 0.6667, 0.1667, 0.4609], ["N", 0.8333, 0.5, 0.4609], ["N", 0.0, 0.8333, 0.4609], ["N", 1.0, 0.3333, 0.4609], ["Ga", 0.1667, 0.6667, 0.4203], ["Ga", 0.3333, 1.0, 0.4203], ["Ga", 0.1667, 0.1667, 0.4203], ["Ga", 0.3333, 0.5, 0.4203], ["Ga", 0.5, 0.8333, 0.4203], ["Ga", 0.5, 0.3333, 0.4203], ["Ga", 0.6667, 0.6667, 0.4203], ["Ga", 0.8333, 1.0, 0.4203], ["Ga", 0.6667, 0.1667, 0.4203], ["Ga", 0.8333, 0.5, 0.4203], ["Ga", 0.0, 0.8333, 0.4203], ["Ga", 1.0, 0.3333, 0.4203], ["N", 0.0, 0.5, 0.407], ["N", 0.1667, 0.8333, 0.407], ["N", 0.0, 0.0, 0.407], ["N", 0.1667, 0.3333, 0.407], ["N", 0.3333, 0.6667, 0.407], ["N", 0.3333, 0.1667, 0.407], ["N", 0.5, 0.5, 0.407], ["N", 0.6667, 0.8333, 0.407], ["N", 0.5, 0.0, 0.407], ["N", 0.6667, 0.3333, 0.407], ["N", 0.8333, 0.6667, 0.407], ["N", 0.8333, 0.1667, 0.407], ["Ga", 0.0, 0.5, 0.3664], ["Ga", 0.1667, 0.8333, 0.3664], ["Ga", 0.0, 0.0, 0.3664], ["Ga", 0.1667, 0.3333, 0.3664], ["Ga", 0.3333, 0.6667, 0.3664], ["Ga", 0.3333, 0.1667, 0.3664], ["Ga", 0.5, 0.5, 0.3664], ["Ga", 0.6667, 0.8333, 0.3664], ["Ga", 0.5, 0.0, 0.3664], ["Ga", 0.6667, 0.3333, 0.3664], ["Ga", 0.8333, 0.6667, 0.3664], ["Ga", 0.8333, 0.1667, 0.3664], ["N", 0.1667, 0.6667, 0.3532], ["N", 0.3333, 1.0, 0.3532], ["N", 0.1667, 0.1667, 0.3532], ["N", 0.3333, 0.5, 0.3532], ["N", 0.5, 0.8333, 0.3532], ["N", 0.5, 0.3333, 0.3532], ["N", 0.6667, 0.6667, 0.3532], ["N", 0.8333, 1.0, 0.3532], ["N", 0.6667, 0.1667, 0.3532], ["N", 0.8333, 0.5, 0.3532], ["N", 0.0, 0.8333, 0.3532], ["N", 1.0, 0.3333, 0.3532], ["H", 0.3333, 1.0, 0.332], ["H", 0.1667, 0.1667, 0.332], ["H", 0.3333, 0.5, 0.332], ["H", 0.5, 0.8333, 0.332], ["H", 0.6667, 0.6667, 0.332], ["H", 0.6667, 0.1667, 0.332], ["H", 0.8333, 0.5, 0.332], ["H", 0.0, 0.8333, 0.332], ["H", 1.0, 0.3333, 0.332], ["Ga", 0.0011, 0.4966, 0.0029], ["Ga", 0.1622, 0.8332, 0.0076], ["Ga", 0.0037, 0.0018, 0.9999], ["Ga", 0.1648, 0.3282, 0.9989], ["Ga", 0.3281, 0.6643, 0.9998], ["Ga", 0.3362, 0.174, 0.0007], ["Ga", 0.4954, 0.5052, 0.9997], ["Ga", 0.6664, 0.838, 0.9979], ["Ga", 0.492, 0.9929, 0.9979], ["Ga", 0.6689, 0.3337, 0.9987], ["Ga", 0.8228, 0.6603, 0.9986], ["Ga", 0.8315, 0.1657, 0.0045], ["N", 0.166, 0.6679, 0.0143], ["N", 0.3319, 0.0017, 0.0129], ["N", 0.167, 0.166, 0.0136], ["N", 0.3253, 0.4978, 0.0131], ["N", 0.4966, 0.8314, 0.0121], ["N", 0.505, 0.3401, 0.0127], ["N", 0.6636, 0.6714, 0.013], ["N", 0.835, 0.9999, 0.0129], ["N", 0.6604, 0.1617, 0.0119], ["N", 0.8334, 0.4993, 0.0132], ["N", 0.9928, 0.8292, 0.0129], ["N", 0.9997, 0.3288, 0.0142], ["Ga", 0.1674, 0.6657, 0.0554], ["Ga", 0.3354, 0.0022, 0.0546], ["Ga", 0.1668, 0.167, 0.0541], ["Ga", 0.3325, 0.4994, 0.0538], ["Ga", 0.5002, 0.8331, 0.0533], ["Ga", 0.5015, 0.3353, 0.0536], ["Ga", 0.6661, 0.6674, 0.0535], ["Ga", 0.8331, 0.9985, 0.0542], ["Ga", 0.665, 0.1665, 0.054], ["Ga", 0.8326, 0.5001, 0.0539], ["Ga", 0.9968, 0.8324, 0.0546], ["Ga", 0.0012, 0.3329, 0.055], ["N", 0.0, 0.5, 0.0671], ["N", 0.1667, 0.8333, 0.0671], ["N", 0.0, 0.0, 0.0671], ["N", 0.1667, 0.3333, 0.0671], ["N", 0.3333, 0.6667, 0.0671], ["N", 0.3333, 0.1667, 0.0671], ["N", 0.5, 0.5, 0.0671], ["N", 0.6667, 0.8333, 0.0671], ["N", 0.5, 0.0, 0.0671], ["N", 0.6667, 0.3333, 0.0671], ["N", 0.8333, 0.6667, 0.0671], ["N", 0.8333, 0.1667, 0.0671], ["Ga", 0.0, 0.5, 0.1077], ["Ga", 0.1667, 0.8333, 0.1077], ["Ga", 0.0, 0.0, 0.1077], ["Ga", 0.1667, 0.3333, 0.1077], ["Ga", 0.3333, 0.6667, 0.1077], ["Ga", 0.3333, 0.1667, 0.1077], ["Ga", 0.5, 0.5, 0.1077], ["Ga", 0.6667, 0.8333, 0.1077], ["Ga", 0.5, 0.0, 0.1077], ["Ga", 0.6667, 0.3333, 0.1077], ["Ga", 0.8333, 0.6667, 0.1077], ["Ga", 0.8333, 0.1667, 0.1077], ["N", 0.1667, 0.6667, 0.121], ["N", 0.3333, 1.0, 0.121], ["N", 0.1667, 0.1667, 0.121], ["N", 0.3333, 0.5, 0.121], ["N", 0.5, 0.8333, 0.121], ["N", 0.5, 0.3333, 0.121], ["N", 0.6667, 0.6667, 0.121], ["N", 0.8333, 1.0, 0.121], ["N", 0.6667, 0.1667, 0.121], ["N", 0.8333, 0.5, 0.121], ["N", 0.0, 0.8333, 0.121], ["N", 1.0, 0.3333, 0.121], ["Ga", 0.1667, 0.6667, 0.1616], ["Ga", 0.3333, 1.0, 0.1616], ["Ga", 0.1667, 0.1667, 0.1616], ["Ga", 0.3333, 0.5, 0.1616], ["Ga", 0.5, 0.8333, 0.1616], ["Ga", 0.5, 0.3333, 0.1616], ["Ga", 0.6667, 0.6667, 0.1616], ["Ga", 0.8333, 1.0, 0.1616], ["Ga", 0.6667, 0.1667, 0.1616], ["Ga", 0.8333, 0.5, 0.1616], ["Ga", 0.0, 0.8333, 0.1616], ["Ga", 1.0, 0.3333, 0.1616], ["N", 0.0, 0.5, 0.1749], ["N", 0.1667, 0.8333, 0.1749], ["N", 0.0, 0.0, 0.1749], ["N", 0.1667, 0.3333, 0.1749], ["N", 0.3333, 0.6667, 0.1749], ["N", 0.3333, 0.1667, 0.1749], ["N", 0.5, 0.5, 0.1749], ["N", 0.6667, 0.8333, 0.1749], ["N", 0.5, 0.0, 0.1749], ["N", 0.6667, 0.3333, 0.1749], ["N", 0.8333, 0.6667, 0.1749], ["N", 0.8333, 0.1667, 0.1749], ["Ga", 0.0, 0.5, 0.2155], ["Ga", 0.1667, 0.8333, 0.2155], ["Ga", 0.0, 0.0, 0.2155], ["Ga", 0.1667, 0.3333, 0.2155], ["Ga", 0.3333, 0.6667, 0.2155], ["Ga", 0.3333, 0.1667, 0.2155], ["Ga", 0.5, 0.5, 0.2155], ["Ga", 0.6667, 0.8333, 0.2155], ["Ga", 0.5, 0.0, 0.2155], ["Ga", 0.6667, 0.3333, 0.2155], ["Ga", 0.8333, 0.6667, 0.2155], ["Ga", 0.8333, 0.1667, 0.2155], ["N", 0.1667, 0.6667, 0.2287], ["N", 0.3333, 1.0, 0.2287], ["N", 0.1667, 0.1667, 0.2287], ["N", 0.3333, 0.5, 0.2287], ["N", 0.5, 0.8333, 0.2287], ["N", 0.5, 0.3333, 0.2287], ["N", 0.6667, 0.6667, 0.2287], ["N", 0.8333, 1.0, 0.2287], ["N", 0.6667, 0.1667, 0.2287], ["N", 0.8333, 0.5, 0.2287], ["N", 0.0, 0.8333, 0.2287], ["N", 1.0, 0.3333, 0.2287], ["H", 0.3333, 1.0, 0.2499], ["H", 0.1667, 0.1667, 0.2499], ["H", 0.3333, 0.5, 0.2499], ["H", 0.5, 0.8333, 0.2499], ["H", 0.6667, 0.6667, 0.2499], ["H", 0.6667, 0.1667, 0.2499], ["H", 0.8333, 0.5, 0.2499], ["H", 0.0, 0.8333, 0.2499], ["H", 1.0, 0.3333, 0.2499], ["N", 0.6456, 0.0554, 0.8235], ["N", 0.3033, 0.7038, 0.6827], ["In", 0.5913, 0.0184, 0.7076], ["O", 0.4789, 0.5755, 0.7311], ["In", 0.4052, 0.3469, 0.8215], ["In", 0.1856, 0.3381, 0.8717], ["Lu", 0.4839, 0.1632, 0.9374], ["N", 0.6798, 0.3369, 0.9583], ["N", 0.1422, 0.8368, 0.7411], ["N", 0.9921, 0.4818, 0.7224], ["In", 0.9836, 0.4355, 0.7646], ["In", 0.7852, 0.4938, 0.8196], ["N", 0.4053, 0.239, 0.736], ["In", 0.3064, 0.7199, 0.8686], ["In", 0.2706, 0.0538, 0.8766], ["O", 0.3904, 0.764, 0.9092], ["In", 0.3568, 0.5462, 0.6956], ["Lu", 0.9307, 0.7093, 0.8863], ["N", 0.2624, 0.3349, 0.7898], ["In", 0.1774, 0.1462, 0.9367], ["O", 0.6943, 0.9331, 0.7739], ["Lu", 0.1656, 0.1722, 0.6487], ["In", 0.1483, 0.6601, 0.65], ["N", 0.8074, 0.3691, 0.8512], ["Lu", 0.4977, 0.7604, 0.754], ["Lu", 0.6905, 0.6888, 0.7067], ["O", 0.1889, 0.3896, 0.7149], ["N", 0.4405, 0.2204, 0.8484], ["O", 0.1939, 0.6283, 0.8327], ["In", 0.2661, 0.316, 0.7456], ["In", 0.8166, 0.9761, 0.6479], ["O", 0.0166, 0.9955, 0.9615], ["Lu", 0.9681, 0.2767, 0.7068], ["O", 0.6496, 0.9937, 0.6674], ["O", 0.4503, 0.9257, 0.7416], ["Lu", 0.8935, 0.528, 0.9426], ["O", 0.8533, 0.3243, 0.6716], ["Lu", 0.293, 0.5369, 0.8082], ["In", 0.8872, 0.3436, 0.8921], ["O", 0.1541, 0.3053, 0.9603], ["Lu", 0.4476, 0.0643, 0.8226], ["N", 0.1644, 0.3356, 0.621], ["In", 0.1709, 0.7335, 0.7987], ["O", 0.6668, 0.3556, 0.6229], ["In", 0.991, 0.8256, 0.6436], ["O", 0.9526, 0.6841, 0.8023], ["O", 0.917, 0.2523, 0.7892], ["O", 0.5026, 0.1295, 0.6778], ["N", 0.9973, 0.6849, 0.6751], ["O", 0.6561, 0.84, 0.6204], ["O", 0.3075, 0.6657, 0.9604], ["O", 0.7258, 0.5823, 0.8575], ["O", 0.4746, 0.5268, 0.9621], ["O", 0.9908, 0.0, 0.6214], ["O", 0.4682, 0.9795, 0.959], ["In", 0.8551, 0.4968, 0.6952], ["In", 0.4547, 0.2788, 0.6939], ["In", 0.9858, 0.8708, 0.8243], ["O", 0.5182, 0.1665, 0.7805], ["Lu", 0.666, 0.1911, 0.6456], ["O", 0.9728, 0.9435, 0.7858], ["In", 0.0772, 0.8738, 0.7026], ["O", 0.5319, 0.789, 0.8569], ["In", 0.5603, 0.6212, 0.8682], ["O", 0.4919, 0.0007, 0.6228], ["O", 0.0245, 0.4865, 0.9656], ["O", 0.0842, 0.8619, 0.8588], ["N", 0.7723, 0.1564, 0.7305], ["O", 0.6016, 0.4711, 0.8014], ["In", 0.8336, 0.9995, 0.7392], ["N", 0.6802, 0.8723, 0.9577], ["O", 0.9796, 0.1596, 0.6695], ["In", 0.1627, 0.4701, 0.9386], ["O", 0.7538, 0.5883, 0.7406], ["N", 0.3806, 0.9406, 0.8631], ["O", 0.3309, 0.6664, 0.6219], ["O", 0.8219, 0.8831, 0.8421], ["In", 0.9878, 0.3247, 0.6392], ["Lu", 0.0488, 0.1641, 0.7932], ["In", 0.5911, 0.9977, 0.8718], ["N", 0.7299, 0.2707, 0.9396], ["In", 0.929, 0.0371, 0.8768], ["O", 0.0629, 0.7083, 0.9206], ["N", 0.3666, 0.4829, 0.8486], ["O", 0.8092, 0.4915, 0.9021], ["Lu", 0.6074, 0.3962, 0.7621], ["N", 0.8016, 0.6441, 0.9593], ["O", 0.8018, 0.7901, 0.6664], ["In", 0.272, 0.8239, 0.9338], ["O", 0.5899, 0.6325, 0.9105], ["N", 0.7807, 0.1048, 0.8957], ["O", 0.3485, 0.1952, 0.9629], ["Lu", 0.6533, 0.8632, 0.8172], ["O", 0.8459, 0.6749, 0.6171], ["N", 0.2017, 0.6055, 0.7697], ["In", 0.355, 0.4897, 0.6358], ["N", 0.0239, 0.1938, 0.8414], ["In", 0.3354, 0.0279, 0.7551], ["In", 0.187, 0.6788, 0.7246], ["Lu", 0.6952, 0.1385, 0.7749], ["O", 0.2586, 0.9457, 0.7986], ["O", 0.5199, 0.5087, 0.6148], ["O", 0.6547, 0.4697, 0.6855], ["Lu", 0.9322, 0.765, 0.7598], ["O", 0.5056, 0.3206, 0.9086], ["O", 0.3166, 0.1608, 0.6202], ["O", 0.6395, 0.8473, 0.7182], ["O", 0.0117, 0.508, 0.6213], ["In", 0.4937, 0.8089, 0.6489], ["N", 0.1134, 0.4578, 0.8962], ["O", 0.2851, 0.01, 0.9194], ["Lu", 0.6779, 0.5617, 0.6433], ["O", 0.1725, 0.8282, 0.6217], ["N", 0.1491, 0.1516, 0.8934], ["O", 0.0364, 0.1705, 0.7467], ["In", 0.8526, 0.2241, 0.8327], ["O", 0.3401, 0.3486, 0.6708], ["O", 0.4838, 0.6959, 0.7959], ["N", 0.1714, 0.0001, 0.6695], ["O", 0.8147, 0.157, 0.6203], ["O", 0.8952, 0.8607, 0.724], ["O", 0.5184, 0.6329, 0.6651], ["In", 0.3325, 0.0126, 0.6445], ["In", 0.4974, 0.7079, 0.9387], ["In", 0.8393, 0.8327, 0.9424], ["O", 0.7854, 0.3894, 0.7798], ["In", 0.7286, 0.0751, 0.9419], ["O", 0.8823, 0.8564, 0.901], ["In", 0.6248, 0.3627, 0.8727], ["In", 0.605, 0.4868, 0.9375]]}, "structure_after_r2scan": {"lattice_angstrom": [[9.567, 5.524, 0.0], [-9.567, 5.524, 0.0], [0.0, 0.0, 48.219]], "sites_fractional": [["Ga", 0.0003, 0.5032, 0.5828], ["Ga", 0.1684, 0.8337, 0.5823], ["Ga", 0.9998, 0.0023, 0.5824], ["Ga", 0.1653, 0.3349, 0.5821], ["Ga", 0.3334, 0.6686, 0.5821], ["Ga", 0.3325, 0.169, 0.5824], ["Ga", 0.5038, 0.5018, 0.5775], ["Ga", 0.6654, 0.8337, 0.5825], ["Ga", 0.4984, 0.0006, 0.5833], ["Ga", 0.6661, 0.3392, 0.5841], ["Ga", 0.8363, 0.6701, 0.5799], ["Ga", 0.8295, 0.1649, 0.5814], ["N", 0.1671, 0.6676, 0.5689], ["N", 0.3335, 0.001, 0.5693], ["N", 0.1656, 0.1681, 0.5687], ["N", 0.3331, 0.5024, 0.5683], ["N", 0.499, 0.8354, 0.5692], ["N", 0.4999, 0.3312, 0.5679], ["N", 0.6705, 0.6724, 0.5672], ["N", 0.8327, 0.0002, 0.5688], ["N", 0.6638, 0.169, 0.5699], ["N", 0.8337, 0.5002, 0.5687], ["N", 0.005, 0.8385, 0.5687], ["N", 0.9971, 0.334, 0.5691], ["Ga", 0.1666, 0.6667, 0.5283], ["Ga", 0.3336, 0.0002, 0.5286], ["Ga", 0.1666, 0.1668, 0.5283], ["Ga", 0.3324, 0.5003, 0.5279], ["Ga", 0.4999, 0.8339, 0.5285], ["Ga", 0.5002, 0.3318, 0.5278], ["Ga", 0.6679, 0.6686, 0.5274], ["Ga", 0.8334, 0.9999, 0.5283], ["Ga", 0.6658, 0.1672, 0.5289], ["Ga", 0.8331, 0.4991, 0.5283], ["Ga", 0.0014, 0.8347, 0.5281], ["Ga", 0.9996, 0.3336, 0.5285], ["N", 0.0, 0.5, 0.5147], ["N", 0.1667, 0.8333, 0.5147], ["N", 0.0, 0.0, 0.5147], ["N", 0.1667, 0.3333, 0.5147], ["N", 0.3333, 0.6667, 0.5147], ["N", 0.3333, 0.1667, 0.5147], ["N", 0.5, 0.5, 0.5147], ["N", 0.6667, 0.8333, 0.5147], ["N", 0.5, 0.0, 0.5147], ["N", 0.6667, 0.3333, 0.5147], ["N", 0.8333, 0.6667, 0.5147], ["N", 0.8333, 0.1667, 0.5147], ["Ga", 0.0, 0.5, 0.4742], ["Ga", 0.1667, 0.8333, 0.4742], ["Ga", 0.0, 0.0, 0.4742], ["Ga", 0.1667, 0.3333, 0.4742], ["Ga", 0.3333, 0.6667, 0.4742], ["Ga", 0.3333, 0.1667, 0.4742], ["Ga", 0.5, 0.5, 0.4742], ["Ga", 0.6667, 0.8333, 0.4742], ["Ga", 0.5, 0.0, 0.4742], ["Ga", 0.6667, 0.3333, 0.4742], ["Ga", 0.8333, 0.6667, 0.4742], ["Ga", 0.8333, 0.1667, 0.4742], ["N", 0.1667, 0.6667, 0.4609], ["N", 0.3333, 1.0, 0.4609], ["N", 0.1667, 0.1667, 0.4609], ["N", 0.3333, 0.5, 0.4609], ["N", 0.5, 0.8333, 0.4609], ["N", 0.5, 0.3333, 0.4609], ["N", 0.6667, 0.6667, 0.4609], ["N", 0.8333, 1.0, 0.4609], ["N", 0.6667, 0.1667, 0.4609], ["N", 0.8333, 0.5, 0.4609], ["N", 0.0, 0.8333, 0.4609], ["N", 1.0, 0.3333, 0.4609], ["Ga", 0.1667, 0.6667, 0.4203], ["Ga", 0.3333, 1.0, 0.4203], ["Ga", 0.1667, 0.1667, 0.4203], ["Ga", 0.3333, 0.5, 0.4203], ["Ga", 0.5, 0.8333, 0.4203], ["Ga", 0.5, 0.3333, 0.4203], ["Ga", 0.6667, 0.6667, 0.4203], ["Ga", 0.8333, 1.0, 0.4203], ["Ga", 0.6667, 0.1667, 0.4203], ["Ga", 0.8333, 0.5, 0.4203], ["Ga", 0.0, 0.8333, 0.4203], ["Ga", 1.0, 0.3333, 0.4203], ["N", 0.0, 0.5, 0.407], ["N", 0.1667, 0.8333, 0.407], ["N", 0.0, 0.0, 0.407], ["N", 0.1667, 0.3333, 0.407], ["N", 0.3333, 0.6667, 0.407], ["N", 0.3333, 0.1667, 0.407], ["N", 0.5, 0.5, 0.407], ["N", 0.6667, 0.8333, 0.407], ["N", 0.5, 0.0, 0.407], ["N", 0.6667, 0.3333, 0.407], ["N", 0.8333, 0.6667, 0.407], ["N", 0.8333, 0.1667, 0.407], ["Ga", 0.0, 0.5, 0.3664], ["Ga", 0.1667, 0.8333, 0.3664], ["Ga", 0.0, 0.0, 0.3664], ["Ga", 0.1667, 0.3333, 0.3664], ["Ga", 0.3333, 0.6667, 0.3664], ["Ga", 0.3333, 0.1667, 0.3664], ["Ga", 0.5, 0.5, 0.3664], ["Ga", 0.6667, 0.8333, 0.3664], ["Ga", 0.5, 0.0, 0.3664], ["Ga", 0.6667, 0.3333, 0.3664], ["Ga", 0.8333, 0.6667, 0.3664], ["Ga", 0.8333, 0.1667, 0.3664], ["N", 0.1667, 0.6667, 0.3532], ["N", 0.3333, 1.0, 0.3532], ["N", 0.1667, 0.1667, 0.3532], ["N", 0.3333, 0.5, 0.3532], ["N", 0.5, 0.8333, 0.3532], ["N", 0.5, 0.3333, 0.3532], ["N", 0.6667, 0.6667, 0.3532], ["N", 0.8333, 1.0, 0.3532], ["N", 0.6667, 0.1667, 0.3532], ["N", 0.8333, 0.5, 0.3532], ["N", 0.0, 0.8333, 0.3532], ["N", 1.0, 0.3333, 0.3532], ["H", 0.3333, 1.0, 0.332], ["H", 0.1667, 0.1667, 0.332], ["H", 0.3333, 0.5, 0.332], ["H", 0.5, 0.8333, 0.332], ["H", 0.6667, 0.6667, 0.332], ["H", 0.6667, 0.1667, 0.332], ["H", 0.8333, 0.5, 0.332], ["H", 0.0, 0.8333, 0.332], ["H", 1.0, 0.3333, 0.332], ["Ga", 0.003, 0.4939, 0.0027], ["Ga", 0.1644, 0.8335, 0.0077], ["Ga", 0.0042, 0.0012, 0.9998], ["Ga", 0.1654, 0.327, 0.9989], ["Ga", 0.3311, 0.6641, 0.9995], ["Ga", 0.3382, 0.173, 0.0005], ["Ga", 0.4977, 0.5035, 0.9989], ["Ga", 0.6697, 0.8384, 0.9977], ["Ga", 0.4942, 0.9924, 0.9981], ["Ga", 0.6726, 0.33, 0.997], ["Ga", 0.8244, 0.6594, 0.9988], ["Ga", 0.8373, 0.1639, 0.9977], ["N", 0.1682, 0.6675, 0.0141], ["N", 0.3334, 0.0015, 0.0135], ["N", 0.1693, 0.1653, 0.0137], ["N", 0.3283, 0.4972, 0.0129], ["N", 0.4984, 0.8304, 0.0124], ["N", 0.5085, 0.3395, 0.0121], ["N", 0.6642, 0.6693, 0.013], ["N", 0.8371, 0.9985, 0.0133], ["N", 0.6637, 0.1602, 0.0117], ["N", 0.835, 0.4972, 0.013], ["N", 0.9947, 0.8288, 0.0133], ["N", 0.0009, 0.3266, 0.0141], ["Ga", 0.1674, 0.6652, 0.055], ["Ga", 0.336, 0.0026, 0.0545], ["Ga", 0.1668, 0.1669, 0.0538], ["Ga", 0.3327, 0.4991, 0.0534], ["Ga", 0.5006, 0.8332, 0.0531], ["Ga", 0.5028, 0.3356, 0.0529], ["Ga", 0.6659, 0.6675, 0.0532], ["Ga", 0.8332, 0.9999, 0.0533], ["Ga", 0.6668, 0.1664, 0.0526], ["Ga", 0.8324, 0.4993, 0.0534], ["Ga", 0.9966, 0.8326, 0.0543], ["Ga", 0.9998, 0.3307, 0.054], ["N", 0.0, 0.5, 0.0671], ["N", 0.1667, 0.8333, 0.0671], ["N", 0.0, 0.0, 0.0671], ["N", 0.1667, 0.3333, 0.0671], ["N", 0.3333, 0.6667, 0.0671], ["N", 0.3333, 0.1667, 0.0671], ["N", 0.5, 0.5, 0.0671], ["N", 0.6667, 0.8333, 0.0671], ["N", 0.5, 0.0, 0.0671], ["N", 0.6667, 0.3333, 0.0671], ["N", 0.8333, 0.6667, 0.0671], ["N", 0.8333, 0.1667, 0.0671], ["Ga", 0.0, 0.5, 0.1077], ["Ga", 0.1667, 0.8333, 0.1077], ["Ga", 0.0, 0.0, 0.1077], ["Ga", 0.1667, 0.3333, 0.1077], ["Ga", 0.3333, 0.6667, 0.1077], ["Ga", 0.3333, 0.1667, 0.1077], ["Ga", 0.5, 0.5, 0.1077], ["Ga", 0.6667, 0.8333, 0.1077], ["Ga", 0.5, 0.0, 0.1077], ["Ga", 0.6667, 0.3333, 0.1077], ["Ga", 0.8333, 0.6667, 0.1077], ["Ga", 0.8333, 0.1667, 0.1077], ["N", 0.1667, 0.6667, 0.121], ["N", 0.3333, 1.0, 0.121], ["N", 0.1667, 0.1667, 0.121], ["N", 0.3333, 0.5, 0.121], ["N", 0.5, 0.8333, 0.121], ["N", 0.5, 0.3333, 0.121], ["N", 0.6667, 0.6667, 0.121], ["N", 0.8333, 1.0, 0.121], ["N", 0.6667, 0.1667, 0.121], ["N", 0.8333, 0.5, 0.121], ["N", 0.0, 0.8333, 0.121], ["N", 1.0, 0.3333, 0.121], ["Ga", 0.1667, 0.6667, 0.1616], ["Ga", 0.3333, 1.0, 0.1616], ["Ga", 0.1667, 0.1667, 0.1616], ["Ga", 0.3333, 0.5, 0.1616], ["Ga", 0.5, 0.8333, 0.1616], ["Ga", 0.5, 0.3333, 0.1616], ["Ga", 0.6667, 0.6667, 0.1616], ["Ga", 0.8333, 1.0, 0.1616], ["Ga", 0.6667, 0.1667, 0.1616], ["Ga", 0.8333, 0.5, 0.1616], ["Ga", 0.0, 0.8333, 0.1616], ["Ga", 1.0, 0.3333, 0.1616], ["N", 0.0, 0.5, 0.1749], ["N", 0.1667, 0.8333, 0.1749], ["N", 0.0, 0.0, 0.1749], ["N", 0.1667, 0.3333, 0.1749], ["N", 0.3333, 0.6667, 0.1749], ["N", 0.3333, 0.1667, 0.1749], ["N", 0.5, 0.5, 0.1749], ["N", 0.6667, 0.8333, 0.1749], ["N", 0.5, 0.0, 0.1749], ["N", 0.6667, 0.3333, 0.1749], ["N", 0.8333, 0.6667, 0.1749], ["N", 0.8333, 0.1667, 0.1749], ["Ga", 0.0, 0.5, 0.2155], ["Ga", 0.1667, 0.8333, 0.2155], ["Ga", 0.0, 0.0, 0.2155], ["Ga", 0.1667, 0.3333, 0.2155], ["Ga", 0.3333, 0.6667, 0.2155], ["Ga", 0.3333, 0.1667, 0.2155], ["Ga", 0.5, 0.5, 0.2155], ["Ga", 0.6667, 0.8333, 0.2155], ["Ga", 0.5, 0.0, 0.2155], ["Ga", 0.6667, 0.3333, 0.2155], ["Ga", 0.8333, 0.6667, 0.2155], ["Ga", 0.8333, 0.1667, 0.2155], ["N", 0.1667, 0.6667, 0.2287], ["N", 0.3333, 1.0, 0.2287], ["N", 0.1667, 0.1667, 0.2287], ["N", 0.3333, 0.5, 0.2287], ["N", 0.5, 0.8333, 0.2287], ["N", 0.5, 0.3333, 0.2287], ["N", 0.6667, 0.6667, 0.2287], ["N", 0.8333, 1.0, 0.2287], ["N", 0.6667, 0.1667, 0.2287], ["N", 0.8333, 0.5, 0.2287], ["N", 0.0, 0.8333, 0.2287], ["N", 1.0, 0.3333, 0.2287], ["H", 0.3333, 1.0, 0.2499], ["H", 0.1667, 0.1667, 0.2499], ["H", 0.3333, 0.5, 0.2499], ["H", 0.5, 0.8333, 0.2499], ["H", 0.6667, 0.6667, 0.2499], ["H", 0.6667, 0.1667, 0.2499], ["H", 0.8333, 0.5, 0.2499], ["H", 0.0, 0.8333, 0.2499], ["H", 1.0, 0.3333, 0.2499], ["N", 0.6698, 0.0677, 0.8245], ["N", 0.3078, 0.7015, 0.6819], ["In", 0.5979, 0.0148, 0.7081], ["O", 0.486, 0.5761, 0.7312], ["In", 0.4196, 0.3541, 0.8215], ["In", 0.1967, 0.3417, 0.8723], ["Lu", 0.4891, 0.1579, 0.9369], ["N", 0.6864, 0.34, 0.9562], ["N", 0.1489, 0.8404, 0.7416], ["N", 0.0086, 0.4888, 0.7227], ["In", 0.0053, 0.4472, 0.7649], ["In", 0.796, 0.4948, 0.8202], ["N", 0.4138, 0.2374, 0.7362], ["In", 0.3271, 0.734, 0.8671], ["In", 0.286, 0.0612, 0.8766], ["O", 0.3862, 0.7479, 0.9086], ["In", 0.3609, 0.5444, 0.6959], ["Lu", 0.9439, 0.7124, 0.8862], ["N", 0.2748, 0.337, 0.79], ["In", 0.1844, 0.1461, 0.9368], ["O", 0.701, 0.9384, 0.7739], ["Lu", 0.1683, 0.1726, 0.6493], ["In", 0.1495, 0.659, 0.6502], ["N", 0.8214, 0.377, 0.8536], ["Lu", 0.5032, 0.7576, 0.7546], ["Lu", 0.6966, 0.6892, 0.7061], ["O", 0.1962, 0.3842, 0.7151], ["N", 0.4546, 0.2268, 0.8479], ["O", 0.208, 0.6365, 0.8324], ["In", 0.2758, 0.3155, 0.7461], ["In", 0.8188, 0.9759, 0.6477], ["O", 0.0228, 0.9932, 0.9617], ["Lu", 0.9742, 0.2798, 0.7072], ["O", 0.6517, 0.9921, 0.6675], ["O", 0.4355, 0.9024, 0.7376], ["Lu", 0.8983, 0.5321, 0.9424], ["O", 0.8593, 0.3288, 0.6723], ["Lu", 0.3057, 0.5411, 0.8082], ["In", 0.8839, 0.3359, 0.8961], ["O", 0.163, 0.306, 0.9605], ["Lu", 0.4674, 0.0718, 0.8228], ["N", 0.1667, 0.3356, 0.6214], ["In", 0.1852, 0.7411, 0.7985], ["O", 0.6679, 0.3537, 0.6228], ["In", 0.9935, 0.8249, 0.6439], ["O", 0.9656, 0.6849, 0.8025], ["O", 0.944, 0.2704, 0.791], ["O", 0.5047, 0.1281, 0.6777], ["N", 0.003, 0.6872, 0.6757], ["O", 0.6574, 0.8405, 0.6204], ["O", 0.3121, 0.6632, 0.9604], ["O", 0.7353, 0.5852, 0.8555], ["O", 0.4811, 0.5243, 0.9613], ["O", 0.9927, 0.9994, 0.6215], ["O", 0.4536, 0.9709, 0.9603], ["In", 0.863, 0.5031, 0.6974], ["In", 0.4605, 0.2788, 0.6939], ["In", 0.9921, 0.8683, 0.8249], ["O", 0.5368, 0.1638, 0.7787], ["Lu", 0.6707, 0.193, 0.6465], ["O", 0.9747, 0.9398, 0.7866], ["In", 0.0815, 0.8747, 0.7029], ["O", 0.5483, 0.7973, 0.8568], ["In", 0.5744, 0.6279, 0.8677], ["O", 0.4952, 0.0019, 0.6229], ["O", 0.0275, 0.4856, 0.9655], ["O", 0.1013, 0.8672, 0.8582], ["N", 0.7769, 0.1562, 0.7309], ["O", 0.6137, 0.4696, 0.8001], ["In", 0.8422, 0.0005, 0.7396], ["N", 0.6814, 0.8711, 0.958], ["O", 0.9814, 0.1602, 0.6696], ["In", 0.1675, 0.4689, 0.9388], ["O", 0.7681, 0.5825, 0.7383], ["N", 0.4032, 0.9535, 0.8636], ["O", 0.3334, 0.6655, 0.6217], ["O", 0.8325, 0.8832, 0.8436], ["In", 0.9905, 0.325, 0.6397], ["Lu", 0.0615, 0.1659, 0.7943], ["In", 0.6125, 0.0061, 0.8726], ["N", 0.7269, 0.2638, 0.9358], ["In", 0.9447, 0.0395, 0.8776], ["O", 0.0709, 0.7049, 0.92], ["N", 0.3777, 0.4881, 0.8488], ["O", 0.7989, 0.5072, 0.9036], ["Lu", 0.6211, 0.3917, 0.7614], ["N", 0.8069, 0.6459, 0.9601], ["O", 0.8077, 0.7929, 0.6667], ["In", 0.2787, 0.8207, 0.9332], ["O", 0.5981, 0.6351, 0.91], ["N", 0.7991, 0.1021, 0.8971], ["O", 0.3533, 0.1914, 0.9629], ["Lu", 0.6707, 0.8715, 0.8175], ["O", 0.8466, 0.6741, 0.6174], ["N", 0.2228, 0.6165, 0.7695], ["In", 0.3575, 0.4901, 0.6361], ["N", 0.0388, 0.194, 0.8418], ["In", 0.347, 0.027, 0.7545], ["In", 0.2042, 0.6918, 0.7246], ["Lu", 0.7221, 0.152, 0.7766], ["O", 0.2803, 0.9531, 0.7978], ["O", 0.5206, 0.5066, 0.6149], ["O", 0.6602, 0.467, 0.6853], ["Lu", 0.9397, 0.762, 0.7599], ["O", 0.4994, 0.3147, 0.9078], ["O", 0.3179, 0.1601, 0.6203], ["O", 0.6477, 0.8473, 0.7189], ["O", 0.0131, 0.5072, 0.6214], ["In", 0.4953, 0.8065, 0.6492], ["N", 0.1095, 0.4451, 0.8972], ["O", 0.2907, 0.0046, 0.9186], ["Lu", 0.6783, 0.5533, 0.643], ["O", 0.174, 0.8276, 0.6217], ["N", 0.1623, 0.1541, 0.8935], ["O", 0.0428, 0.1712, 0.7477], ["In", 0.8762, 0.2385, 0.8349], ["O", 0.3452, 0.3486, 0.671], ["O", 0.4995, 0.6995, 0.7968], ["N", 0.1748, 0.0001, 0.6697], ["O", 0.8177, 0.158, 0.6205], ["O", 0.8996, 0.8581, 0.7247], ["O", 0.5237, 0.6318, 0.6655], ["In", 0.3356, 0.0124, 0.6445], ["In", 0.5041, 0.7085, 0.9385], ["In", 0.8406, 0.8325, 0.9425], ["O", 0.8033, 0.395, 0.7801], ["In", 0.7745, 0.0968, 0.9445], ["O", 0.8997, 0.8594, 0.9019], ["In", 0.6337, 0.3679, 0.8738], ["In", 0.6116, 0.4846, 0.936]]}, "definitions": "The barrier for holes is the channel's valence edge less the insulator's, and that for electrons is the insulator's conduction edge less the channel's. By our own rule, the glass's valence edge passes over one filled level for every 20 anions, which in oxides usually puts it 0.2 to 0.7 eV under the highest, and with nitrogen can put it further. Its conduction edge passes over up to as many empty levels that are spread over fewer than ten atoms.", "run_times": ["r²SCAN and HSE06 on the channel's crystal (4 atoms): 11 s on 16 vCPUs (Intel Xeon).", "melt, quench and vibrations of the glass with PET-MAD, 6 runs (115 atoms): 1,849 to 3,394 s each on 4 vCPUs (AMD EPYC).", "r²SCAN relaxation of the glass in the DFT code, 6 runs (115 atoms): 380 to 664 s each on 16 vCPUs (AMD EPYC, Intel Xeon).", "levels of the glass in the DFT code, once with HSE06 and twice with dielectric-dependent PBE0, 6 runs (115 atoms): 629 to 1,023 s each on 16 vCPUs (AMD EPYC, Intel Xeon).", "melt and quench of the insulator on the channel with PET-MAD, 10 runs (298 atoms): 727 to 1,583 s each on 16 vCPUs (AMD EPYC, Intel Xeon).", "r²SCAN relaxation of the stack in the DFT code, 10 runs (388 atoms): 654 to 1,577 s each on 16 vCPUs (AMD EPYC, Intel Xeon)."]}